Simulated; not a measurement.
{"formula": "ZrPd5Au6", "space_group": "Immm", "property": "orbital make-up of the electronic states", "method": {"name": "r²SCAN, with Löwdin's projections of the states", "program": "our DFT code", "known_error": "In our tests on 61 crystals, our DFT code and VASP agreed within 0.05 eV on a centre and 1 point on a share nine times in ten, but another choice of orbitals often changes a share by 10 to 60% of itself, and typically moves a centre by 0.1 eV, or by 0.3 for an early metal's d and 0.7 for a metal's p."}, "notes": ["Our DFT code projects the states on free atoms' orbitals, made orthogonal by Löwdin's method, and our own script averages over energy, so counts and shares are approximate.", "A shell's centre is the mean energy of the middle 80% of its filled states, over all its element's atoms, and its marks are the means around their 10% and 90% points. Its count includes its share of the bonds, so a formally empty shell has one too.", "Energies are from the Fermi level, and states are counted down to −12 eV, or −17 for Zr 4d. A shell may have gaps between its marks, so its centre is a mean and needn't be a level. Weight in a distant band can pull a mark far out, and the centre too.", "Densities of states are of both spins, and are converged to about 5%, except beside narrow peaks and in dips. Those at the Fermi level are averaged over about 0.1 eV, so beside a steep edge they take in its tail.", "The rest of the states lies in shells that aren't named, such as most elements' outer s, or in no orbital, as between the atoms. Most metals' empty p shells aren't projected on, so their neighbours' counts and shares take in part of that weight.", "These states are calculated without spin–orbit coupling, which would split Au 5d."], "values": {"filled_shells": {"Zr 4d": {"electrons_per_atom": 2.8, "centre_eV": -3.55, "lower_mark_eV": -6.2, "upper_mark_eV": -0.5}, "Pd 4d": {"electrons_per_atom": 9.4, "centre_eV": -2.39, "lower_mark_eV": -5.1, "upper_mark_eV": -0.9}, "Au 5d": {"electrons_per_atom": 9.7, "centre_eV": -4.57, "lower_mark_eV": -6.1, "upper_mark_eV": -2.1}}, "states_at_the_fermi_level_per_eV_per_atom": 0.4, "mean_states_per_eV_per_atom_in_ranges_from_the_fermi_level": {"−1.5 to 0 eV": 1.05, "−0.3 to 0 eV": 0.47, "0 to 0.3 eV": 0.38, "0 to 1.5 eV": 0.4}, "shares_at_the_fermi_level_percent": {"Pd 4d": 34, "Au 5d": 16, "Zr 4d": 15, "the rest": 35}, "states_at_the_fermi_level_per_eV_per_atom_of_its_element": {"Zr 4d": 0.72, "Pd 4d": 0.32, "Au 5d": 0.12}}, "structure": {"cell": {"a": 4.045, "b": 8.026, "c": 12.251}, "sites": [["Zr", "2a", 0, 0, 0], ["Pd", "2d", 0.5, 0, 0.5], ["Pd", "4i", 0, 0, 0.3313], ["Pd", "4j", 0.5, 0, 0.1582], ["Au", "4h", 0, 0.2405, 0.5], ["Au", "8l", 0, 0.2531, 0.1678]], "relaxed_in": "r²SCAN", "starting_structure": "a calculated one from the Alexandria database"}, "ground_state": {"method": "r²SCAN", "program": "our DFT code", "energy_above_hull_meV_per_atom": 44, "magnetic_order": "none"}, "notes_on_the_results": {"notes": ["Within 1.5 eV of the Fermi level the density of states, per eV and atom and averaged over about 0.1 eV, is highest (2.00) at the lower end of that range. Within 1.5 eV of the Fermi level it is lowest (0.36) at +0.60 eV."]}, "run_times": {"this_property": ["Our DFT code, r²SCAN single point with density of states (12 atoms, 10×10×10 k-mesh, 18×18×18 k-mesh for the density of states): 2.5 min on 16 vCPUs (Intel Xeon)."]}}